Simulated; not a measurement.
{"formula": "Rb4LiCu3F12", "space_group": "I4/mmm", "property": "refractive index and optical absorption", "method": {"name": "r²SCAN by independent particles, moved to HSE06's gap, without excitons, local fields, phonons or spin–orbit coupling", "program": "dft", "known_error": "We have no test on magnets, and in our tests on 54 other crystals with direct gaps over 1.2 eV, it missed the refractive index measured below the gap by 3% on average."}, "notes": ["HSE06 can hold up moments and open a false gap in a compound of more than divalent copper that is really a metal.", "The onsets share the error of HSE06's gap. In our tests on 44 magnetic insulators of 3d metals, HSE06 missed the measured gap, mostly an edge of absorption, by 0.7 eV on average, and was usually too wide.", "The remaining notes are on the crystal's structure and ground state.", "r²SCAN can choose the wrong magnetic order, or give one to a crystal that really has none."], "caution": "Some of these results are doubtful; see the notes after them.", "values": {"refractive_index_at_long_wavelengths": 2.13, "electronic_permittivity": 4.63, "refractive_index_at_589_nm": 1.56, "refractive_index_at_589_nm_by_polarisation": {"across c": 1.44, "along c": 1.82}, "birefringence_at_long_wavelengths": 0.637, "birefringence_at_589_nm": 0.387, "abbe_number": null, "onset_of_direct_absorption_at_1_per_μm_eV": 1.65, "onset_above_band_gap_eV": 0.0, "onset_of_direct_absorption_at_10_per_μm_eV": 1.69, "direct_absorption_at_589_nm_per_μm": 45, "efficiency_of_an_ideal_solar_cell_0.5_μm_thick_by_direct_absorption_percent": 29.9}, "structure": {"cell": {"a": 8.29, "c": 7.94}, "sites": [["Rb", "8f", 0.25, 0.25, 0.25], ["Li", "2a", 0, 0, 0], ["Cu", "2b", 0, 0, 0.5], ["Cu", "4c", 0, 0.5, 0], ["F", "4d", 0, 0.5, 0.25], ["F", "4e", 0, 0, 0.2579], ["F", "8i", 0.273, 0, 0], ["F", "8j", 0.2638, 0.5, 0]], "relaxed_in": "r²SCAN", "starting_structure": "a guess, made by putting other elements into another crystal's structure, and relaxing or resizing it with learned potentials"}, "ground_state": {"method": "r²SCAN", "program": "dft", "energy_above_hull_meV_per_atom": 0, "magnetic_order": "antiferromagnetic", "kind_of_order_is_decided_in_this_method": false}, "notes_on_the_results": {"notes": ["Every transition is moved up by 1.20 eV, which makes the least direct gap 1.65 eV, as in HSE06. That is also its band gap. The calculated cell, of 40 atoms, is nearly 8 copies of a smaller one, whose bands it folds together, so the least direct gap here may be an indirect gap of that smaller cell.", "The transition across r²SCAN's least direct gap is allowed: its Kane energy 2|p|²/m is 1.13 eV, as a mean over polarisations (1.7 across c and 0.00 along c). That is summed over the 2 transitions within about 0.03 eV of the lowest.", "Some polarisation reaches 1 per μm at 1.65 eV, and at 2.56 eV all of them do, a spread of 0.91 eV. By axis, it is first reached at 1.65 eV across c and 2.56 eV along c.", "Up to 9 eV, the mean ε₂, smoothed by 0.1 eV, has 7 peaks, of which the lowest in energy and the most prominent are 15 at 1.9 eV, 1.0 at 3.4 eV, 1.3 at 3.8 eV and 1.2 at 6.1 eV.", "Light of 589 nm lies above the direct gap, so the index there is the real part of a complex one, which we haven't tested and which can change fast with the wavelength. The mean index doesn't rise from 656 nm to 486, where it is 3.30 and 0.81, so it has no Abbe number.", "The mean indices, the absorption, its onsets and the efficiency are from n and k averaged over the three principal polarisations, whose permittivities are the eigenvalues of the complex tensor. The electronic permittivity is the mean of those eigenvalues in the static limit, and so needn't be the mean index squared. At 589 nm the three polarisations have indices of 1.44, 1.44 and 1.82, and coefficients 4πk/λ of 68, 68 and 0.38 per μm. Where the polarisations differ much, a real film or powder can be far from their mean, depending on its grains' size and orientation. Strong transitions at lower photon energies push at least one polarisation's ε₁ near or below zero there. Local fields and those transitions' lifetimes would move and weaken that resonance, so the values at this wavelength are only rough.", "Sunlight (AM1.5G) offers 24.1 mA/cm² above the band gap of 1.65 eV, of which a film 500 nm thick on a mirror, with no reflection at its front, absorbs 24.0. With only the radiative loss of a perfect absorber with that gap, a film's efficiency would be 29.9%. That is as uncertain as the absorption near the edge.", "The shift exceeds the gap that it corrects, so the strength of the absorption near the edge is uncertain. Where that absorption is strong, the index is uncertain too, even at long wavelengths. In a magnet one shift for all transitions is crude, and those within an ion's own shell, which colour many such crystals, are missing.", "The remaining notes are on the crystal's structure and ground state.", "The crystal's relaxation began in space group Im-3m with 20 atoms in the primitive cell, and didn't keep that symmetry.", "The magnetic order is undecided, since the states that were compared may fill their orbitals differently.", "Against the structure on which the magnetic orders were first compared, the lowest one's relaxation strains the crystal by up to 2.6% and shifts atoms by up to 0.11 Å.", "Without a U, the gap in r²SCAN of a compound with moments on an open d shell can be several times too narrow."]}, "run_times": {"this_property": ["HSE06 single point with band energies (40 atoms, 3×3×3 k-mesh, bands at 5 k-points, spin-polarised): 88 s on 32 vCPUs (Intel Xeon).", "r²SCAN single point with independent-particle optics (40 atoms, 256 k-points, 298 bands, k·p interpolation between the k-points, spin-polarised): 2.1 min on 16 vCPUs (AMD EPYC).", "r²SCAN single point with independent-particle optics (40 atoms, 256 k-points, 1 k-point for the optics, 46 empty bands, spin-polarised): 46 s on 16 vCPUs (AMD EPYC).", "Together these used 94 vCPU-minutes."]}}